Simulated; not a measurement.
{"formula": "FeTaO4", "space_group": "Cmm2", "property": "magnetocrystalline anisotropy and orbital moments", "method": {"name": "r²SCAN with spin–orbit coupling, in the projected form, by second variation", "program": "dft", "known_error": "On insulators with first-row d³ or high-spin d⁵ ions in our tests, it missed the measured anisotropy by up to 0.35 meV per magnetic atom. On eight of those in the DFT code, second variation missed by up to 0.13 meV, which was half of that crystal's measured value, and gave the wrong sign for one with a tiny anisotropy. r²SCAN has no unique form for spins that can tilt. On 60 random magnets with small cells, in the DFT code but with older PAW data and coarser k-meshes, the spin–orbit part in its multicollinear form, which we trust less, differed from the projected form's by a median of 21%, and had the other sign for 6. In the projected form, second variation came within 10% of self-consistent runs for 56 of the 58 of those that had both."}, "notes": ["These values belong to the calculated collinear order, which may well not be the real one, and another order would have others.", "The anisotropy field is 2K/M, the magnetic hardness is √(K/μ₀M²), and the bound on the energy product is for a coercivity as large as that field.", "With so heavy an element, second variation can be a third off a self-consistent result.", "The anisotropy is for 0 K, and includes the dipolar energy. We haven't tested the orbital moments against measurements.", "The remaining notes are on the crystal's structure and ground state.", "In our tests on oxides, the gap in r²SCAN with a U missed measured ones by 0.5 eV on average, and was about as often too wide as too narrow.", "r²SCAN+U can choose the wrong magnetic order, or give one to a crystal that really has none."], "caution": "The crystal's structure or ground state is in some doubt; see the notes after the results.", "values": {"anisotropy_constant_MJ_per_m3": 0.26, "anisotropy_energy_meV_per_magnetic_atom": 0.11, "easy_axis": "c", "hard_axis": "b", "direction_is_clear_of_the_known_error": false, "anisotropy_field_T": 2.3, "magnetic_hardness_parameter": 1.98, "bound_on_the_energy_product_kJ_per_m3": 17, "spin_magnetisation_T": 0.29, "orbital_moments_μB": {"spins along c": {"Fe1": 0.014, "Fe2": 0.015, "Fe3": 0.015, "Ta1": -0.001}, "spins along a": {"Fe1": 0.014, "Fe2": 0.015, "Fe3": 0.01, "Ta1": -0.002}}}, "structure": {"cell": {"a": 6.588, "b": 6.646, "c": 9.163}, "sites": [["Fe", "2a", 0, 0, 0], ["Fe", "2a", 0, 0, 0.3242], ["Fe", "2b", 0, 0.5, 0.4948], ["Ta", "2a", 0, 0, 0.6532], ["Ta", "2b", 0, 0.5, 0.1744], ["Ta", "2b", 0, 0.5, 0.8337], ["O", "4d", 0.1985, 0, 0.5007], ["O", "4d", 0.1984, 0, 0.8253], ["O", "4d", 0.2004, 0, 0.1602], ["O", "4e", 0, 0.3007, 0.6689], ["O", "4e", 0, 0.3021, 0.3271], ["O", "4e", 0, 0.3067, 0.9946]], "relaxed_in": "r²SCAN+U (U = 2.5 eV on Fe)", "starting_structure": "a calculated one from the Alexandria database"}, "ground_state": {"method": "r²SCAN+U", "program": "dft", "energy_above_hull_meV_per_atom": 17, "magnetic_order": "ferrimagnetic", "kind_of_order_is_decided_in_this_method": false}, "notes_on_the_results": {"notes": ["In the calculated order, spins are opposed in all of the Fe1–Fe2 pairs at 2.97 Å and in all of the Fe2–Fe3 pairs at 3.65 Å. An element's sites are numbered as they come in the structure. The real crystal's pattern can be another.", "Spin–orbit coupling is added to the collinear state by second variation. In r²SCAN the spin moments within atomic spheres are Fe1 3.92, Fe2 −3.89, Fe3 3.88, O2 0.09, O4 0.09, O5 0.05, O6 0.07 μB. This calculation leaves out the U, so its moments and gap differ from the ground state's. Without spin–orbit coupling, and on a rough k-mesh, the gap is about 1.6 eV.", "The easiest direction comes out as c. Spins along a cost 0.109 meV per magnetic atom more, and along b, the hardest, 0.280. The barrier between the first two is K = 0.262 MJ/m³, to within about 0.006 from the k-points and their smearing. In our tests on insulators semilocal functionals have missed by as much as this K, so which direction is easiest is in some doubt.", "In meV per magnetic atom, the energy along a less that along c is made of +0.140 from spin–orbit coupling in second variation and −0.030 from the dipolar fields between the atoms (without a sample's shape). Half the change in each element's spin–orbit energy is Fe +0.074, Ta +0.071, O −0.010. That splits what two elements cause together equally between them, and would add up to the first part if second order were exact.", "Orbital moments are means over a site's atoms, projected on orthogonalised (Löwdin) atomic orbitals, in second variation, and positive where parallel to the atom's spin.", "The dipolar part is summed over the spin density of the run without spin–orbit coupling. It leaves out each atom's field on itself, taking an atom to be all the points that lie nearest to it. With touching spheres as the atoms, it would be −0.034 meV per magnetic atom, in place of −0.030.", "In its projected form, r²SCAN sees the spin density only along the direction that is being tested, so a tilt of the spins away from that direction has no exchange field.", "The finest k-mesh has 600 points, with a smearing of 0.05 eV. The directions are compared by their free energies at that smearing. The PAW data and the cutoff, of 594 eV, are the defaults of the DFT code.", "The remaining notes are on the crystal's structure and ground state.", "The crystal lies 17 meV per atom above another structure of this formula, one from the Materials Project in space group P2/c.", "The magnetic order is undecided, since the lowest states are too close to rank with confidence.", "The gap depends on the order: in r²SCAN+U and on the same k-points, another state, with opposed spins and no net moment, has a gap that is 0.10 eV wider."]}, "run_times": {"this_property": ["r²SCAN single point (18 atoms, 75 k-points, spin-polarised): 33 s on 4 vCPUs (Intel Xeon).", "NumPy and SciPy, dipolar sum over the spin density: 12 s on 4 vCPUs (Intel Xeon).", "r²SCAN single point with force-theorem magnetic anisotropy, continued from the converged state (18 atoms, 75 k-points, 600-point k-mesh for the non-self-consistent bands, spin-polarised): 6.2 min on 4 vCPUs (Intel Xeon).", "Together these used 28 vCPU-minutes."]}}